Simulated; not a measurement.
{"formula": "Ra2Ag5CmS6", "space_group": "C2/m", "property": "relaxed structure and formation energy", "method": {"name": "r²SCAN", "program": "dft", "known_error": "On compounds of Pa to Cm in our tests, with or without rVV10, it missed over 50 measured formation enthalpies by 0.07 to 0.08 eV per atom and 147 volumes by 2.2% on average."}, "notes": ["DFT took every step of the relaxation. No distortion of lower symmetry was looked for, except any that an order of spins or orbitals brings, so the crystal may be unstable against one.", "The values with spin–orbit coupling rest on a further run, with no atom moved and the spins started along c. All the others leave it out. With Pa to Cm we haven't tested the coupling's effect on the formation energy against measurement, and it can differ much between functionals and between programs.", "The hull is built from a list of measured and predicted phases of these elements, in the same method. Most of those were relaxed by a learned potential and then loosely by DFT, which in a few left the potential's cell as it was.", "In our tests the cohesive energies of 22 transition metals missed by 0.4 eV per atom on average, and a compound carries its elements' errors in proportion.", "In our tests the cohesive energies of Th to Cm missed by up to 1 eV per atom.", "The density takes Cm's mass number as 247.", "A label such as Ag1 counts that element's sites, in the structure's order.", "Our list of phases has no other structure of this formula, so none was compared.", "Nearly all the compounds of Cm and Ra from which the hull is built are copies of like elements' compounds, so a missing competing phase is likelier than usual.", "Radium and curium have no stable isotopes, so this crystal is radioactive.", "Its gap is called direct or indirect in the zone of the magnetic cell, which is twice as large as the crystal's primitive cell and folds its bands.", "The gap in r²SCAN is typically 20 to 30% too narrow, by our tests.", "r²SCAN can choose the wrong magnetic order, or give one to a crystal that really has none."], "structure": {"cell": {"a": 14.171, "b": 4.281, "c": 11.22, "beta": 94.09}, "sites": [["Ag", "2a", 0, 0, 0], ["Ag", "4i", 0.0223, 0, 0.2528], ["Ag", "4i", 0.3615, 0, 0.0401], ["Ra", "4i", 0.2508, 0, 0.7101], ["Cm", "2d", 0, 0.5, 0.5], ["S", "4i", 0.1259, 0, 0.4517], ["S", "4i", 0.1582, 0, 0.0923], ["S", "4i", 0.4199, 0, 0.2623]], "relaxed_in": "r²SCAN", "before_relaxation": {"source": "a guess, made by putting other elements into another crystal's structure, with its cell estimated from like compounds, by learned potentials and a fit to DFT's volumes", "space_group": "C2/m", "cell": {"a": 14.156, "b": 4.32, "c": 11.305, "beta": 94.53}, "sites": [["Ag", "2a", 0, 0, 0], ["Ag", "4i", 0.017, 0, 0.2567], ["Ag", "4i", 0.3538, 0, 0.0393], ["Ra", "4i", 0.2524, 0, 0.7061], ["Cm", "2d", 0, 0.5, 0.5], ["S", "4i", 0.1274, 0, 0.4514], ["S", "4i", 0.1564, 0, 0.1008], ["S", "4i", 0.4123, 0, 0.263]]}}, "values": {"formation_energy_eV_per_atom": -1.183, "energy_above_hull_meV_per_atom": 0, "cohesive_energy_eV_per_atom": 3.95, "band_gap_eV": 1.71, "gap_is_direct": true, "least_direct_gap_eV": 1.71, "density_g_per_cm3": 7.0, "volume_Å3_per_atom": 24.25, "magnetic_order": "antiferromagnetic", "kind_of_order_is_decided_in_this_method": true, "net_moment_μB_per_formula_unit": 0.0, "formation_energy_with_spin_orbit_eV_per_atom": -1.177, "band_gap_with_spin_orbit_eV": 1.7, "dimensions_of_bonding": 3, "is_polar": false, "nearest_neighbours_Å": {"Ag–S": 2.4, "Cm–S": 2.82, "Ra–S": 3.26}, "neighbours": {"Ag1": "2 S at 2.40 Å (180° apart) and 6 Ag (2 at 2.83 and 4 at 2.96 Å)", "Ag2": "4 S (1 at 2.58, 2 at 2.59 and 1 at 2.73 Å) and 1 Ag at 2.83 Å [AgS₄, with angles of 101, 104, 111 and 117°]", "Ag3": "4 S (1 at 2.57, 2 at 2.61 and 1 at 2.98 Å) and 2 Ag at 2.96 Å [AgS₄, with angles of 93, 110 and 124°]", "Ra": "7 S at 3.26 to 3.37 Å", "Cm": "6 S (2 at 2.82 and 4 at 2.86 Å) [CmS₆ octahedron, angles 83 to 97°]", "S1": "1 Ag at 2.58 Å, 2 Cm at 2.86 Å and 3 Ra (1 at 3.29 and 2 at 3.37 Å)", "S2": "5 Ag at 2.40 to 2.98 Å and 2 Ra at 3.28 Å", "S3": "3 Ag (1 at 2.57 and 2 at 2.59 Å), 1 Cm at 2.82 Å and 2 Ra at 3.26 Å"}, "shortest_distances_of_other_pairs_Å": {"Ag–Cm": 3.54, "Ag–Ra": 3.86}, "lowest_mixture_of_other_formulas": [{"formula": "RaAgCmS3", "space_group": "Cmcm", "share_of_atoms": 0.429, "formation_energy_eV_per_atom": -1.815, "structure_is_by_analogy": true}, {"formula": "RaAg8S5", "space_group": "P2_1/m", "share_of_atoms": 0.333, "formation_energy_eV_per_atom": -0.46, "structure_is_by_analogy": true}, {"formula": "RaAg2S2", "space_group": "I4_1/amd", "share_of_atoms": 0.238, "formation_energy_eV_per_atom": -1.015, "structure_is_by_analogy": true}], "energy_above_that_mixture_meV_per_atom": -11}, "notes_on_the_results": {"notes": ["Through its 2 S, Ag1 shares corners with 8 Ag (Ag–S–Ag 67 to 143°) and 4 Ra. Through its 4 S, Ag2 shares edges with 3 Ra and 2 Cm, and corners with 8 Ag (Ag–S–Ag 67 to 150°) and 3 Ra. Through its 4 S, Ag3 shares edges with 2 Ag and 3 Ra, and corners with 10 Ag (Ag–S–Ag 72 to 150°), 2 Ra and 1 Cm. Through its 7 S, Ra shares faces with 2 Ra, edges with 6 Ag, 2 Ra and 3 Cm, and corners with 7 Ag and 2 Cm. Through its 6 S, Cm shares edges with 4 Ag, 6 Ra and 2 Cm, and corners with 2 Ag and 4 Ra.", "The formation energy is relative to fcc Ag, bcc Ra, antiferromagnetic distorted double hcp Cm and orthorhombic S₈.", "The relaxed crystal is itself among the listed phases, one built by analogy with a form of Ba₂YAg₅S₆."]}, "run_times": {"relaxation_and_ground_state": ["r²SCAN single point, 7 runs (spin-polarised): from 60 s (14 atoms, 24 k-points, light settings) to 2.0 min (28 atoms, 12 k-points, light settings) on 4 vCPUs (Intel Xeon), summing to 10 min.", "r²SCAN single point, 4 runs (spin-polarised): from 28 s (28 atoms, 12 k-points, light settings) to 2.7 min (28 atoms, 60 k-points) on 16 vCPUs (Intel Xeon), summing to 5.1 min.", "r²SCAN relaxation (14 atoms, 36 k-points, spin-polarised, 7 steps): 2.6 min on 16 vCPUs (Intel Xeon).", "r²SCAN single point with band energies, 3 runs (28 atoms, spin-polarised): from 75 s (12 k-points, bands at 12 k-points) to 6.0 min (60 k-points, bands at 94 k-points) on 16 vCPUs (Intel Xeon), summing to 10 min.", "r²SCAN+SOC single point with band energies (28 atoms, 12 k-points, bands at 12 k-points): 12 min on 16 vCPUs (Intel Xeon).", "Together these used 8.8 vCPU-hours."]}}